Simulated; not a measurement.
{"formula": "Bi2NiMnO6", "space_group": "P2_1/c", "property": "surface energy and band edges", "of": {"face": "(0 1 0)", "termination": "O, with O at 0.17 Å and Bi at 0.92 Å beneath it as cut"}, "method": {"name": "r²SCAN+U (U = 2.4 eV on Ni and 1.7 eV on Mn) on a slab, with HSE06 for the band edges that are marked so", "program": "dft", "known_error": "Magnets with a gap are untested, and on ten faces of other crystals ionisation energies were on average 0.8 eV too low in r²SCAN and 0.4 eV off in HSE06, and up to 1.7 and 1.1 too low. No slab in those tests had a U."}, "notes": ["The slab was started in the crystal's magnetic order, and no other was tried at the face.", "The band edges are the crystal's own, and leave out the face's states in the gap.", "The moments are sizes, for each element's outermost atoms, however deep those lie. Each is within a sphere whose radius is about 0.4 of its atom's shortest bond, so a change in that bond at the face changes the value by that alone.", "The cut breaks 9.7 Bi–O (2.39 to 2.53 Å), 4.8 Mn–O (1.92 Å) and 4.8 Ni–O (2.08 Å) bonds per nm², besides 4.8 Bi–O (2.72 Å) contacts, for the two new faces together.", "With a U, the d or f electrons at a face may have several states, and no other was sought.", "The slab is bare and stoichiometric. A learned potential (PET-OMat) chose its cut and starting positions, from which r²SCAN+U relaxed it, with its middle held. A reconstruction may have been missed.", "The remaining notes are on the crystal's structure and ground state.", "In our tests on oxides, the gap in r²SCAN with a U missed measured ones by 0.5 eV on average, and was about as often too wide as too narrow.", "r²SCAN+U can choose the wrong magnetic order, or give one to a crystal that really has none."], "values": {"surface_energy_J_per_m2": 1.07, "ionisation_energy_eV": 5.7, "electron_affinity_eV": 4.6, "ionisation_energy_hse06_eV": 6.12, "electron_affinity_hse06_eV": 4.19, "gap_at_face_eV": 0.29, "filled_surface_states_above_valence_top_eV": 0.12, "empty_surface_states_below_conduction_bottom_eV": 0.69, "tensile_surface_stress_averaged_over_directions_N_per_m": 1.6, "outer_atoms_move_out_from_slab_middle_A": {"O": -0.4}, "moment_within_spheres_of_topmost_atoms_μB": {"Ni": 1.62, "Mn": 3.2}, "their_moment_within_spheres_in_the_crystal_μB": {"Ni": 1.66, "Mn": 2.73}}, "structure": {"cell": {"a": 5.359, "b": 5.624, "c": 9.371, "beta": 124.77}, "sites": [["Bi", "4e", 0.235, 0.0554, 0.7425], ["Ni", "2a", 0, 0, 0], ["Mn", "2d", 0.5, 0, 0.5], ["O", "4e", 0.1702, 0.1888, 0.4662], ["O", "4e", 0.2586, 0.7198, 0.4525], ["O", "4e", 0.3442, 0.0291, 0.2589]], "relaxed_in": "r²SCAN+U (U = 2.4 eV on Ni and 1.7 eV on Mn)", "starting_structure": "a calculated one from the Materials Project", "slab": {"atoms": 60, "thickness_A": 16.9, "surface_cell": {"a": 5.36, "b": 7.7, "gamma": 90.1}}}, "ground_state": {"method": "r²SCAN+U", "program": "dft", "energy_above_hull_meV_per_atom": 19, "magnetic_order": "ferromagnetic"}, "notes_on_the_results": {"notes": ["The values leave out spin–orbit coupling, which takes the crystal's gap from 1.10 to 1.01 eV, and can move both band edges.", "Another cut of this face gives 1.02 J/m²."]}, "run_times": {"this_property": ["The learned potential PET-OMat, first guess at the structure, which DFT may not use (20 atoms): 7 s on 4 vCPUs (AMD EPYC).", "The learned potential PET-OMat, screening and relaxations of candidate slabs, 4 runs (at most 96 atoms): from 1.7 min (1 face) to 7.4 min (14 faces) on 16 vCPUs (AMD EPYC), summing to 14 min.", "r²SCAN+U relaxation in a fixed cell, 8 runs (spin-polarised, cell with vacuum): from 44 s (40 atoms, 9 k-points, 7 steps) to 2.2 min (60 atoms, 15 k-points, 6 steps) on 16 vCPUs (AMD EPYC), summing to 10 min.", "r²SCAN+U single point, 22 runs (spin-polarised): from 8 s (20 atoms, 60 k-points) to 9.7 min (60 atoms, 110 k-points, cell with vacuum) on 16 vCPUs (AMD EPYC), summing to 31 min.", "r²SCAN+U single point (120 atoms, 55 k-points, spin-polarised, cell with vacuum): 16 min on 32 vCPUs (AMD EPYC).", "r²SCAN+U single point with band energies, 4 runs (60 atoms, spin-polarised, cell with vacuum): from 2.5 min (16 k-points, bands at 28 k-points) to 3.9 min (24 k-points, bands at 29 k-points) on 16 vCPUs (AMD EPYC), summing to 12 min.", "r²SCAN+U single point with band energies (20 atoms, 36 k-points, bands at 1 k-point, spin-polarised): 21 s on 4 vCPUs (AMD EPYC).", "HSE06 single point with band energies (20 atoms, 36 k-points, bands at 5 k-points, spin-polarised): 60 s on 16 vCPUs (AMD EPYC).", "HSE06 single point, 4 runs (40 atoms, spin-polarised, cell with vacuum): from 2.8 min (6 k-points) to 4.0 min (9 k-points) on 16 vCPUs (AMD EPYC), summing to 14 min.", "Together these used 30 vCPU-hours.", "These runs were for 6 cuts of its faces together."]}}